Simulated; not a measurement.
{"formula": "RbTlPu2Cl8", "space_group": "P2/m", "property": "magnetic ground state among collinear orders", "method": {"name": "r²SCAN+rVV10", "program": "dft", "known_error": "On compounds of Ce, Yb and the actinides in our tests, it told rightly whether a magnet has a net moment or is an antiferromagnet in 29 of 41, and gave moments to 30 of 43 that have no magnetic order."}, "notes": ["The moments are spins alone, and a site's is that within a sphere whose radius is about 0.4 of its atom's shortest bond.", "The values with spin–orbit coupling rest on a further run, with no atom moved and the spins started along c. All the others leave it out. A small change in an actinide's spin doesn't show that the coupling matters little.", "A partly filled 5f shell has several states in r²SCAN, and a calculation can end in one that is up to 0.1 eV per atom above the lowest, with another gap and another ranking of the magnetic orders.", "The moments on plutonium are the spins alone, without the orbital moment, which opposes the spin and is usually as large or larger. The real moments on plutonium, and their order, may be quite different, or they may vanish. With five 5f electrons plutonium's real moment is about 1 μB at most, and with six it is zero, so a larger spin here doesn't mean a larger real moment.", "r²SCAN puts the filled 5f levels of plutonium too high and the empty ones too low, so the real gap may be much wider than r²SCAN's, as it was by 1.5 to 2 eV in our tests of three dioxides.", "With spin–orbit coupling a gap in r²SCAN+rVV10 is usually too narrow, so it needn't be nearer the real one than the gap without."], "caution": "Some of these results are doubtful; see the notes after them.", "values": {"magnetic_order": "antiferromagnetic", "kind_of_order_is_decided_in_this_method": true, "net_moment_μB_per_formula_unit": 0.0, "site_moments_μB": {"Pu": [4.68, -4.68]}, "with_spin_orbit": {"sizes_of_spin_moments_μB": {"Pu": 4.51}}, "without_it_on_the_same_k_points": {"sizes_of_spin_moments_μB": {"Pu": 4.68}}, "list_of_orders": [{"order": "spins opposed in all of the Pu–Pu pairs at 4.27 Å, all at 4.31 Å, all at 6.01 Å and none at 7.71 Å", "energy_meV_per_magnetic_atom": -1.4}, {"order": "the ground state's order (spins opposed in all of the Pu–Pu pairs at 4.27 Å, all at 4.31 Å, none at 6.01 Å and none at 7.71 Å)", "energy_meV_per_magnetic_atom": -1.4}, {"order": "spins opposed in all of the Pu–Pu pairs at 4.27 Å, all at 4.31 Å, all at 6.01 Å and all at 7.71 Å", "energy_meV_per_magnetic_atom": -1.4}, {"order": "spins opposed in all of the Pu–Pu pairs at 4.27 Å, all at 4.31 Å, none at 6.01 Å and all at 7.71 Å", "energy_meV_per_magnetic_atom": -1.3}, {"order": "parallel spins", "energy_meV_per_magnetic_atom": 0}]}, "structure": {"cell": {"a": 6.011, "b": 8.586, "c": 7.705, "beta": 89.07}, "sites": [["Rb", "1a", 0, 0, 0], ["Tl", "1b", 0, 0.5, 0], ["Pu", "2l", 0.5, 0.2513, 0.5], ["Cl", "2m", 0.2528, 0, 0.6215], ["Cl", "2n", 0.2504, 0.5, 0.6241], ["Cl", "4o", 0.2811, 0.2548, 0.2032]], "relaxed_in": "r²SCAN+rVV10", "starting_structure": "a calculated one from the Alexandria database"}, "ground_state": {"method": "r²SCAN+rVV10", "program": "dft", "energy_above_hull_meV_per_atom": 107}, "notes_on_the_results": {"notes": ["By their coarse meshes of k-points, the list's energies can be several meV off.", "Spins are opposed in all of the Pu–Pu pairs at 4.27 Å and in all at 4.31 Å. The spins form alternating (010) layers, 4.3 Å apart.", "This is the lowest state found from 21 collinear starts. The list's distances and energies, per Pu, are from rougher runs with fewer k-points, on the structure relaxed from parallel spins. With the full k-points, and relaxed only where that promised a gain, this state lies 1.5 meV per Pu below parallel spins. Relaxing this order promised next to no gain, so its structure is the one to which the parallel start relaxed. The list leaves out further states, from −0.8 up.", "A run with spin–orbit coupling can settle in several states, so it was started both afresh and from the saved density of a run without the coupling. The start from the density gives the values with the coupling, since it ended 42 meV per Pu atom below the fresh start, which had a gap of 0.88 eV. These starts can't rule out a still lower state. Each run that read the density was on the DFT code, and its time includes a repeat of the run that saved it."]}}